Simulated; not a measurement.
{"formula": "Rb5KBi2", "space_group": "P-6m2", "property": "effective masses", "method": {"name": "r²SCAN+rVV10 without spin–orbit coupling or phonons, as the bare bands' conductivity masses, averaged over each edge's carriers at 300 K", "program": "The DFT code and BoltzTraP2 26.3.1", "known_error": "In our tests on two lead chalcogenides, of whose gaps spin–orbit coupling takes much, masses without it were about four times the measured ones or more."}, "notes": ["A carrier's mass is the harmonic mean over directions.", "The distance to the next band is the least at one k-point, among the states within 0.1 eV of the edge.", "The remaining notes are on the crystal's structure and ground state.", "Without spin–orbit coupling, the gap in r²SCAN+rVV10 of a compound of Pb, Bi or Po can be far wider than the real one, as it is in PbTe and Bi₂Te₃.", "With spin–orbit coupling a gap in r²SCAN+rVV10 is usually too narrow, so it needn't be nearer the real one than the gap without."], "caution": "Some of these results are doubtful; see the notes after them.", "structure": {"cell": {"a": 6.319, "c": 11.354}, "sites": [["Rb", "1a", 0, 0, 0], ["Rb", "2h", "1/3", "2/3", 0.3335], ["Rb", "2i", "2/3", "1/3", 0.1664], ["K", "1b", 0, 0, 0.5], ["Bi", "1c", "1/3", "2/3", 0], ["Bi", "1f", "2/3", "1/3", 0.5]], "relaxed_in": "r²SCAN+rVV10", "starting_structure": "a calculated one from the Open Quantum Materials Database"}, "values": {"electron_mass_mₑ": 0.12, "electron_masses_by_direction_mₑ": {"in the ab plane": 0.14, "along c": 0.094}, "electron_density_of_states_mass_mₑ": 0.11, "effective_density_of_conduction_states_at_300_K_per_cm3": 9.1e+17, "conduction_bottom_at": "Γ", "distance_to_the_next_conduction_band_eV": 2.0, "hole_mass_mₑ": 2.9, "hole_masses_by_direction_mₑ": {"in the ab plane": 2.3, "along c": 6.2}, "hole_density_of_states_mass_mₑ": 6.9, "effective_density_of_valence_states_at_300_K_per_cm3": 4.5e+20, "valence_top_at": "M", "distance_to_the_next_valence_band_eV": 0.06}, "ground_state": {"method": "r²SCAN+rVV10", "program": "dft", "energy_above_hull_meV_per_atom": 4, "magnetic_order": "none"}, "notes_on_the_results": {"notes": ["Spin–orbit coupling, which is left out, takes much of HSE06's gap, so the real masses may be far from these, and even several times lighter.", "With spin–orbit coupling HSE06 leaves little or no gap, so the real crystal may be a semimetal without these band edges.", "The remaining notes are on the crystal's structure and ground state.", "Spin–orbit coupling takes the ground state's density of states at the Fermi level from 0.00 to 0.84 per eV per atom."]}, "run_times": {"this_property": ["r²SCAN+rVV10 single point with band energies, 2 runs (8 atoms, 75 k-points): 16 s (bands at 24 k-points) and 20 s (bands at 25 k-points) on 4 vCPUs (Intel Xeon).", "r²SCAN+rVV10 single point with band energies, 4 runs (8 atoms, 75 k-points): from 6 s (bands at 131 k-points) to 33 s (bands at 320 k-points) on 16 vCPUs, summing to 65 s.", "BoltzTraP2, band interpolation and Boltzmann transport (8 atoms, 6 bands, 270 irreducible k-points): 11 s on 4 vCPUs (AMD EPYC).", "Together these used 20 vCPU-minutes."]}}